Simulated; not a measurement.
{"material": "amorphous Hf₅₄Si₂₄Sr₁₁Zr₁₁ oxide", "nominal_atomic_percent": {"Hf": 18.69, "O": 65.4, "Si": 8.3, "Sr": 3.81, "Zr": 3.81}, "how_its_cells_were_made": "The learned potential PET-MAD-S 1.6 cooled 6 melts of about 99 atoms (starting temperature 4200 to 4500 K) at 92 to 99 K/ps, with its pressure corrected to DFT's, to 45% of their starting temperature, and then to 300 K in a few ps. VASP, in r²SCAN+rVV10 without spin, then relaxed each glass's atoms and volume at 0 K. Springs kept the hot anions from pairing. So fast a quench leaves more disorder than a real glass has, and the composition may really crystallise or unmix.", "cell": "Number 5 of 6. One cell's values scatter about the glass's.", "atoms_in_the_cell": {"Hf": 18, "O": 64, "Si": 8, "Sr": 4, "Zr": 4}, "structure": {"method": "A learned potential's quench, last relaxed in r²SCAN+rVV10 by our DFT code.", "cubic_cell_side_angstrom": 10.971, "positions_angstrom": {"Hf": [[10.55, 2.84, 8.99], [10.79, 4.86, 0.48], [9.43, 6.92, 6.76], [0.99, 0.88, 3.59], [6.48, 0.26, 6.44], [5.65, 7.49, 7.46], [0.68, 4.05, 6.04], [3.02, 9.43, 6.69], [8.26, 5.86, 9.52], [5.47, 7.38, 3.44], [3.42, 9.92, 1.36], [7.91, 3.04, 0.15], [3.4, 5.7, 5.86], [2.5, 4.6, 8.75], [1.55, 10.33, 9.25], [0.41, 8.61, 1.57], [1.68, 1.96, 0.26], [5.82, 3.82, 7.64]], "O": [[7.56, 6.73, 7.68], [8.12, 2.7, 2.16], [7.32, 8.84, 3.4], [8.62, 2.02, 9.12], [1.55, 2.18, 2.18], [9.71, 7.34, 8.8], [1.51, 10.28, 2.18], [1.19, 10.04, 7.34], [5.0, 9.61, 10.92], [2.34, 8.06, 0.91], [9.15, 10.35, 9.21], [2.02, 4.64, 4.74], [6.81, 0.08, 8.59], [3.43, 0.03, 5.29], [9.53, 9.35, 1.31], [10.28, 4.3, 2.42], [0.07, 10.28, 4.5], [0.08, 7.87, 3.42], [7.71, 7.56, 10.66], [3.41, 2.89, 0.49], [1.41, 3.05, 7.74], [8.58, 4.97, 0.42], [4.02, 0.34, 2.64], [5.38, 1.87, 6.96], [5.98, 3.4, 0.62], [10.02, 4.78, 9.29], [5.3, 5.59, 6.84], [10.46, 6.94, 0.63], [5.4, 7.22, 9.37], [1.27, 3.72, 10.18], [10.01, 2.74, 6.93], [5.16, 9.74, 7.25], [2.3, 6.24, 9.84], [4.4, 4.01, 9.36], [4.03, 2.29, 4.47], [5.93, 0.29, 4.48], [10.14, 1.51, 3.13], [3.21, 9.29, 8.85], [4.62, 8.57, 2.21], [8.43, 7.18, 5.01], [1.67, 5.47, 1.29], [4.28, 5.96, 4.07], [10.61, 8.33, 6.07], [3.69, 3.85, 6.92], [10.16, 5.29, 6.16], [1.74, 5.53, 7.14], [2.08, 8.57, 5.06], [7.89, 9.64, 6.04], [3.69, 7.51, 6.77], [8.14, 1.31, 5.96], [0.45, 9.22, 10.44], [6.5, 6.62, 2.01], [10.16, 2.83, 0.15], [7.46, 3.8, 6.53], [5.13, 1.61, 9.89], [3.17, 0.67, 7.99], [7.08, 4.25, 9.24], [7.7, 0.81, 0.13], [6.0, 7.98, 5.36], [1.3, 1.97, 5.28], [4.18, 6.22, 0.76], [9.18, 3.38, 4.56], [0.6, 1.15, 9.59], [2.79, 0.22, 10.78]], "Si": [[8.64, 2.86, 6.01], [4.78, 3.0, 10.61], [8.05, 0.54, 9.55], [7.51, 8.51, 4.96], [0.51, 8.71, 4.75], [4.41, 0.75, 4.14], [2.62, 6.49, 0.43], [9.47, 3.01, 2.99]], "Sr": [[8.03, 0.05, 2.44], [10.01, 10.8, 6.68], [3.31, 4.08, 2.71], [8.84, 6.61, 2.58]], "Zr": [[3.1, 1.95, 6.45], [9.45, 8.66, 10.3], [5.65, 7.6, 0.32], [4.72, 10.75, 9.19]]}}, "density": {"method": "The volume that VASP's r²SCAN+rVV10 gave after the learned potential's quench.", "known_error": "It was 4% from the measured density (root mean square) in 45 oxide glasses and dense films.", "g_per_cm3": 6.51}, "thermal_conductivity": {"method": "Calculated by the harmonic theory of Allen and Feldman, in r²SCAN+rVV10 without spin, by our plane-wave PAW DFT code. That relaxed the cell's atoms again at its volume, to 0.003 eV/Å, and found its force constants by perturbation theory, at 500 eV and Γ. They were interpolated to 4×4×4 wavevectors, with the long-ranged forces of the Born charges. A mode's diffusivity sums its couplings to the others by the heat flux, and we gave that sum's delta function a Gaussian's standard deviation of 1.2 meV, which is four spacings of the lower half of the modes. The modes have Bose–Einstein statistics, and the structure is frozen at every temperature. Anharmonicity, the long free paths of sound waves, any electrons' heat and a film's interfaces are left out.", "known_error": "It usually reads low, and it failed its check on films. For about 55 bulk oxide glasses at room temperature, it gave a median 0.8 of the measured value, and 0.65 to 1.1 for eight in ten. About a quarter of those were measured as diffusivities, which we multiplied by our own heat capacities. For 19 oxide and nitride films the median was 0.8 too, but that range was 0.5 to 1.6, and it predicted the changes between one laboratory's films no better than assuming none. In–Zn and In–Ga–Zn oxides read 0.45 to 0.75, and no oxide of Hf or Zr could be checked. Other temperatures are nearly unchecked, and the cold values can be much lower still, as Si₃N₄'s was at 100 K.", "at_300_k_w_per_m_k": 0.655, "along_x_y_and_z_at_300_k_w_per_m_k": [0.674, 0.638, 0.653], "by_temperature_w_per_m_k": {"100 K": 0.345, "150 K": 0.462, "200 K": 0.547, "250 K": 0.609, "300 K": 0.655, "400 K": 0.715, "500 K": 0.749, "600 K": 0.77}}, "dielectric_response": {"method": "Perturbation theory in r²SCAN+rVV10 by our DFT code, on a shifted 2×2×2 mesh, with the ions' part from the harmonic modes at Γ. One soft mode can dominate that part in a cell.", "known_error": "These weren't themselves checked against measurements. In 356 oxide cells both constants were a median 2% above those of a method in VASP, whose static constant erred by about 25% against measured oxides. That one was 1.6 to 1.8 times too high for five of nine films with much La or Zr, and only 0.4 to 0.6 of the four highest measured constants, those of Nb₂O₅, SrTa₂O₆, LaLuO₃ and a bismuth borate.", "electronic_dielectric_constant": 3.6, "static_dielectric_constant": 12.9, "mean_born_charges_e": {"Hf": 4.72, "O": -2.23, "Si": 3.44, "Sr": 2.66, "Zr": 4.87}}, "run_times": ["r²SCAN+rVV10 relaxation, perturbation theory with a field and Allen–Feldman sums in our DFT code (98 atoms): 668 s on 16 vCPUs (AMD EPYC)."]}